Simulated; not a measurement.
{"formula": "Yb2TcH6", "space_group": "Fm-3m", "property": "relaxed structure and formation energy", "method": {"name": "r²SCAN", "program": "our DFT code", "known_error": "On compounds other than oxides and halides in our tests, it missed measured formation enthalpies by 0.06 eV per atom and volumes by 1.6% on average. Its competing phases and elements may have used any of our builds. Put on one zero, their energies agreed within 0.13 meV per atom in nine of ten, but about one magnetic run in fifty ended in another state."}, "notes": ["A learned potential took the relaxation's first steps, and DFT finished it. No distortion of lower symmetry was looked for, except any that an order of spins or orbitals brings, so the crystal may be unstable against one.", "The values with spin–orbit coupling rest on a further run, with no atom moved and the spins started along c. All the others leave it out. In our tests on six compounds, our DFT code and VASP differed by 0.01 eV per atom on average in the coupling's effect on the formation energy.", "The hull is built from a list of measured and predicted phases of these elements, in the same method. Most of those were relaxed by a learned potential and then loosely by DFT, which in a few left the potential's cell as it was.", "In our tests the cohesive energies of 22 transition metals missed by 0.4 eV per atom on average, and a compound carries its elements' errors in proportion.", "The density takes Tc's mass number as 98.", "The formation energy leaves out zero-point energy, which matters with so much hydrogen.", "The formation energy is relative to fcc Yb, hcp Tc and H₂ molecules.", "Our list of phases has no other structure of this formula, so none was compared.", "r²SCAN binds trivalent Yb too weakly, by about 0.6 eV for each Yb atom beyond its usual error, and divalent YbCl₂ by 0.4, in our tests against measurement. It also puts Yb's filled 4f levels too high, which narrows the gap of a compound of divalent Yb or closes it.", "Technetium has no stable isotope, so this crystal is radioactive.", "r²SCAN can give a metal moments that are too large, or that the real one lacks, and can choose the wrong order."], "caution": "Some of these results are doubtful; see the notes after them.", "values": {"formation_energy_eV_per_atom": -0.652, "energy_above_hull_meV_per_atom": 0, "cohesive_energy_eV_per_atom": 3.35, "band_gap_eV": 0.0, "states_at_fermi_level_per_eV_per_atom": 1.2, "unenhanced_sommerfeld_coefficient_mJ_per_K2_per_mol_of_atoms": 2.82, "density_g_per_cm3": 8.39, "volume_Å3_per_atom": 9.89, "magnetic_order": "antiferromagnetic", "kind_of_order_is_decided_in_this_method": true, "net_moment_μB_per_formula_unit": 0.0, "formation_energy_with_spin_orbit_eV_per_atom": -0.667, "band_gap_with_spin_orbit_eV": 0.0, "states_at_fermi_level_with_spin_orbit_per_eV_per_atom": 1.21, "dimensions_of_bonding": 3, "is_polar": false, "nearest_neighbours_Å": {"Tc–H": 1.76, "Yb–H": 2.51}, "neighbours": {"Yb": "12 H at 2.51 Å, 4 Tc at 3.07 Å and 6 Yb at 3.54 Å [YbH₁₂ cuboctahedron]", "Tc": "6 H at 1.76 Å and 8 Yb at 3.07 Å [TcH₆ octahedron]", "H": "1 Tc at 1.76 Å and 4 Yb at 2.51 Å"}, "lowest_mixture_of_other_formulas": [{"formula": "Yb2H5", "space_group": "I4_1/amd", "share_of_atoms": 0.778, "formation_energy_eV_per_atom": -0.674, "structure_is_by_analogy": true}, {"formula": "Tc4H3", "space_group": "P2/m", "share_of_atoms": 0.194, "formation_energy_eV_per_atom": -0.088, "structure_is_from": "our own calculations"}, {"formula": "H2", "share_of_atoms": 0.028}], "energy_above_that_mixture_meV_per_atom": -111}, "structure": {"cell": {"a": 7.088}, "sites": [["Yb", "8c", 0.25, 0.25, 0.25], ["Tc", "4a", 0, 0, 0], ["H", "24e", 0.2485, 0, 0]], "relaxed_in": "r²SCAN", "before_relaxation": {"source": "a guess, made by putting other elements into another crystal's structure, and relaxing or resizing it with learned potentials", "space_group": "Fm-3m", "cell": {"a": 7.081}, "sites": [["Yb", "8c", 0.25, 0.25, 0.25], ["Tc", "4a", 0, 0, 0], ["H", "24e", 0.2487, 0, 0]]}}, "notes_on_the_results": {"notes": ["The states at the Fermi level are averaged over about 0.1 eV. Its bands overlap so little that this average may be what gives it most of them, so they and the Sommerfeld coefficient are only rough.", "Through its 12 H, Yb shares faces with 6 Yb and 4 Tc, and corners with 12 Yb. Through its 6 H, Tc shares faces with 8 Yb.", "The relaxed crystal is itself among the listed phases, one built by analogy with a form of Yb₂RuH₆.", "Any gap is under 0.05 eV, as the valence and conduction bands touch or nearly do."]}, "run_times": {"relaxation_and_ground_state": ["The learned potential PET-MAD, first guess at the structure, which DFT may not use (9 atoms): 9 s on 4 vCPUs (Intel Xeon).", "Our DFT code, r²SCAN single point, 7 runs: from 4 s (9 atoms, 7×7×7 k-mesh, light settings) to 26 s (18 atoms, 216 k-points, spin-polarised, light settings) on 4 vCPUs (Intel Xeon), summing to 67 s.", "Our DFT code, r²SCAN single point, 4 runs (spin-polarised): from 15 s (18 atoms, 256 k-points, light settings) to 72 s (36 atoms, 256 k-points) on 16 vCPUs (Intel Xeon), summing to 2.4 min.", "Our DFT code, r²SCAN relaxation (9 atoms, 7×7×7 k-mesh, spin-polarised, 6 steps): 18 s on 4 vCPUs (Intel Xeon).", "Our DFT code, r²SCAN single point, 2 runs (spin-polarised, light settings): 27 s (9 atoms, 7×7×7 k-mesh) and 36 s (18 atoms, 216 k-points) on 4 vCPUs (Intel Xeon).", "Our DFT code, r²SCAN single point (18 atoms, 256 k-points, spin-polarised, light settings): 18 s on 16 vCPUs (Intel Xeon).", "Our DFT code, r²SCAN single point with band energies (36 atoms, 256 k-points, bands at 115 k-points, spin-polarised): 2.2 min on 16 vCPUs (Intel Xeon).", "Our DFT code, r²SCAN single point with density of states (36 atoms, 75 k-points, 600-point k-mesh for the density of states, spin-polarised): 56 s on 16 vCPUs (Intel Xeon).", "Our DFT code, r²SCAN+SOC single point with density of states (36 atoms, 75 k-points, 600-point k-mesh for the density of states): 2.3 min on 16 vCPUs (Intel Xeon).", "Together these used 2.3 vCPU-hours."]}}